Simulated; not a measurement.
{"material": "amorphous Ge₀.₆B₀.₄O₁.₈ on GaN", "family": "amorphous insulators on GaN and silicon carbide", "design": {"channel": "GaN", "host": "Ge", "guest": "B", "share": 0.4, "nitrogen": 0}, "what": "one periodic stack of amorphous Ge₀.₆B₀.₄O₁.₈ and GaN(0001), with two interfaces", "formula": "Ga120B18Ge27H18N120O90", "method": "Quenched from the melt with the learned potential PET-MAD, and partly relaxed in r²SCAN with the channel's inner planes held. The barriers use this stack's line-up, HSE06 edges for the channel, and dielectric-dependent PBE0 edges for the vibrating glass. The channel is two mirrored halves, whose backs are capped with hydrogen and face each other across a gap.", "check_against_measurements": {"summary": "Barriers for holes were compared with 18 photoemission values from three groups, mostly of simple oxides on GaN. A change of insulator within one group's values was 0.63 eV off, against 1.03 eV for predicting no change, but among the metal oxides alone it was hardly better than predicting no change. Barriers for electrons failed the same check (1.6 eV off, no better than no change), and oxynitrides, the interface's own dipole and the other properties are unchecked.", "properties": {"barrier for holes": {"bar": "missed, with an error in a change of 0.63 eV, where 0.5 was allowed and predicting no change gives 1.03", "least_change_taken_as_resolved": "0.65 eV"}}, "failed": {"barrier for electrons": "an error in a change of 1.63 eV, against a bar of 0.50 and 1.60 for predicting no change"}}, "known_limit": "Against 12 measured cases on GaN and SiC, ten of this method's conduction edges were within about 0.8 eV, as often high as low. MgO's was about 3 eV too low, and that of an oxide of Al and Ti 1.5 eV too high. So a change in the barrier for electrons between insulators was no better than predicting none.", "caveats": ["By our own rule, a cell is partly crystallised if its cations' strongest Bragg peak is over half a perfect crystal's. Glassy ones have 0.15 to 0.4 of it, and some lie between.", "The hybrid's gaps of these glasses can miss those of real films by about 2 eV either way. Silica's is 9.9 eV against a measured 8.9 (Afanas'ev and Stesmans, 2000), and MgO's barriers on GaN are 2.3 eV for holes and 0.1 for electrons, against a measured 1.2 and 2.8 (Supardan and colleagues, 2019)."], "quench_ps": 13.8, "partly_crystallised": false, "strongest_bragg_peak_of_the_cations": 0.238, "barriers_ev": {"electrons": 1.414, "holes": 3.279}, "r2scan_gap_at_one_k_point_ev": 0.063, "largest_force_left_ev_angstrom": 0.456, "structure_from_learned_potential": {"lattice_angstrom": [[9.567, 5.524, 0.0], [-9.567, 5.524, 0.0], [0.0, 0.0, 48.685]], "sites_fractional": [["Ga", 0.0002, 0.4989, 0.5737], ["Ga", 0.1634, 0.83, 0.5757], ["Ga", 0.0018, 0.9961, 0.5773], ["Ga", 0.1709, 0.3349, 0.5757], ["Ga", 0.332, 0.6655, 0.5781], ["Ga", 0.3339, 0.1686, 0.5791], ["Ga", 0.5037, 0.4999, 0.576], ["Ga", 0.6585, 0.8228, 0.5788], ["Ga", 0.4996, 0.0062, 0.5783], ["Ga", 0.6703, 0.3376, 0.5793], ["Ga", 0.8331, 0.6627, 0.5749], ["Ga", 0.8343, 0.1682, 0.5785], ["N", 0.1697, 0.6664, 0.5624], ["N", 0.3298, 0.0001, 0.564], ["N", 0.1664, 0.1661, 0.5636], ["N", 0.335, 0.503, 0.5629], ["N", 0.4968, 0.8358, 0.5649], ["N", 0.501, 0.3297, 0.5636], ["N", 0.6675, 0.6651, 0.5618], ["N", 0.8299, 0.9955, 0.5661], ["N", 0.6696, 0.17, 0.5643], ["N", 0.8341, 0.497, 0.5617], ["N", 0.9988, 0.83, 0.5621], ["N", 0.0012, 0.3298, 0.5626], ["Ga", 0.1679, 0.6669, 0.5229], ["Ga", 0.3332, 0.0007, 0.524], ["Ga", 0.1672, 0.1664, 0.5237], ["Ga", 0.3336, 0.5009, 0.5233], ["Ga", 0.4994, 0.8339, 0.5244], ["Ga", 0.5003, 0.3323, 0.524], ["Ga", 0.6665, 0.6666, 0.5229], ["Ga", 0.8325, 0.9992, 0.5247], ["Ga", 0.6675, 0.168, 0.5243], ["Ga", 0.8324, 0.4989, 0.5227], ["Ga", 0.9998, 0.8327, 0.5229], ["Ga", 0.9998, 0.332, 0.5231], ["N", 0.0, 0.5, 0.5098], ["N", 0.1667, 0.8333, 0.5098], ["N", 0.0, 0.0, 0.5098], ["N", 0.1667, 0.3333, 0.5098], ["N", 0.3333, 0.6667, 0.5098], ["N", 0.3333, 0.1667, 0.5098], ["N", 0.5, 0.5, 0.5098], ["N", 0.6667, 0.8333, 0.5098], ["N", 0.5, 0.0, 0.5098], ["N", 0.6667, 0.3333, 0.5098], ["N", 0.8333, 0.6667, 0.5098], ["N", 0.8333, 0.1667, 0.5098], ["Ga", 0.0, 0.5, 0.4696], ["Ga", 0.1667, 0.8333, 0.4696], ["Ga", 0.0, 0.0, 0.4696], ["Ga", 0.1667, 0.3333, 0.4696], ["Ga", 0.3333, 0.6667, 0.4696], ["Ga", 0.3333, 0.1667, 0.4696], ["Ga", 0.5, 0.5, 0.4696], ["Ga", 0.6667, 0.8333, 0.4696], ["Ga", 0.5, 0.0, 0.4696], ["Ga", 0.6667, 0.3333, 0.4696], ["Ga", 0.8333, 0.6667, 0.4696], ["Ga", 0.8333, 0.1667, 0.4696], ["N", 0.1667, 0.6667, 0.4565], ["N", 0.3333, 1.0, 0.4565], ["N", 0.1667, 0.1667, 0.4565], ["N", 0.3333, 0.5, 0.4565], ["N", 0.5, 0.8333, 0.4565], ["N", 0.5, 0.3333, 0.4565], ["N", 0.6667, 0.6667, 0.4565], ["N", 0.8333, 1.0, 0.4565], ["N", 0.6667, 0.1667, 0.4565], ["N", 0.8333, 0.5, 0.4565], ["N", 0.0, 0.8333, 0.4565], ["N", 1.0, 0.3333, 0.4565], ["Ga", 0.1667, 0.6667, 0.4163], ["Ga", 0.3333, 1.0, 0.4163], ["Ga", 0.1667, 0.1667, 0.4163], ["Ga", 0.3333, 0.5, 0.4163], ["Ga", 0.5, 0.8333, 0.4163], ["Ga", 0.5, 0.3333, 0.4163], ["Ga", 0.6667, 0.6667, 0.4163], ["Ga", 0.8333, 1.0, 0.4163], ["Ga", 0.6667, 0.1667, 0.4163], ["Ga", 0.8333, 0.5, 0.4163], ["Ga", 0.0, 0.8333, 0.4163], ["Ga", 1.0, 0.3333, 0.4163], ["N", 0.0, 0.5, 0.4031], ["N", 0.1667, 0.8333, 0.4031], ["N", 0.0, 0.0, 0.4031], ["N", 0.1667, 0.3333, 0.4031], ["N", 0.3333, 0.6667, 0.4031], ["N", 0.3333, 0.1667, 0.4031], ["N", 0.5, 0.5, 0.4031], ["N", 0.6667, 0.8333, 0.4031], ["N", 0.5, 0.0, 0.4031], ["N", 0.6667, 0.3333, 0.4031], ["N", 0.8333, 0.6667, 0.4031], ["N", 0.8333, 0.1667, 0.4031], ["Ga", 0.0, 0.5, 0.3629], ["Ga", 0.1667, 0.8333, 0.3629], ["Ga", 0.0, 0.0, 0.3629], ["Ga", 0.1667, 0.3333, 0.3629], ["Ga", 0.3333, 0.6667, 0.3629], ["Ga", 0.3333, 0.1667, 0.3629], ["Ga", 0.5, 0.5, 0.3629], ["Ga", 0.6667, 0.8333, 0.3629], ["Ga", 0.5, 0.0, 0.3629], ["Ga", 0.6667, 0.3333, 0.3629], ["Ga", 0.8333, 0.6667, 0.3629], ["Ga", 0.8333, 0.1667, 0.3629], ["N", 0.1667, 0.6667, 0.3498], ["N", 0.3333, 1.0, 0.3498], ["N", 0.1667, 0.1667, 0.3498], ["N", 0.3333, 0.5, 0.3498], ["N", 0.5, 0.8333, 0.3498], ["N", 0.5, 0.3333, 0.3498], ["N", 0.6667, 0.6667, 0.3498], ["N", 0.8333, 1.0, 0.3498], ["N", 0.6667, 0.1667, 0.3498], ["N", 0.8333, 0.5, 0.3498], ["N", 0.0, 0.8333, 0.3498], ["N", 1.0, 0.3333, 0.3498], ["H", 0.3333, 1.0, 0.3288], ["H", 0.1667, 0.1667, 0.3288], ["H", 0.3333, 0.5, 0.3288], ["H", 0.5, 0.8333, 0.3288], ["H", 0.6667, 0.6667, 0.3288], ["H", 0.6667, 0.1667, 0.3288], ["H", 0.8333, 0.5, 0.3288], ["H", 0.0, 0.8333, 0.3288], ["H", 1.0, 0.3333, 0.3288], ["Ga", 0.9964, 0.4959, 0.999], ["Ga", 0.1667, 0.8354, 0.0024], ["Ga", 0.0091, 0.0091, 0.0003], ["Ga", 0.1688, 0.3304, 0.9988], ["Ga", 0.3363, 0.6714, 0.9986], ["Ga", 0.3428, 0.1769, 0.9995], ["Ga", 0.5107, 0.5027, 0.0012], ["Ga", 0.6711, 0.833, 1.0], ["Ga", 0.5054, 0.0037, 0.0023], ["Ga", 0.672, 0.3374, 0.0004], ["Ga", 0.8452, 0.6735, 0.9995], ["Ga", 0.8312, 0.1628, 0.0001], ["N", 0.1657, 0.6648, 0.0126], ["N", 0.3363, 0.0034, 0.0126], ["N", 0.1764, 0.1722, 0.0145], ["N", 0.3371, 0.5039, 0.0111], ["N", 0.5029, 0.8345, 0.0134], ["N", 0.5074, 0.3343, 0.0152], ["N", 0.6771, 0.6698, 0.0136], ["N", 0.8369, 0.9986, 0.0136], ["N", 0.669, 0.1679, 0.0143], ["N", 0.8373, 0.5052, 0.0138], ["N", 0.0055, 0.8414, 0.0142], ["N", 0.0005, 0.3307, 0.0123], ["Ga", 0.1662, 0.6654, 0.0528], ["Ga", 0.3338, 0.0016, 0.0531], ["Ga", 0.1682, 0.1675, 0.0534], ["Ga", 0.3335, 0.5002, 0.0521], ["Ga", 0.5004, 0.8328, 0.0532], ["Ga", 0.5009, 0.3329, 0.0539], ["Ga", 0.6687, 0.667, 0.0531], ["Ga", 0.8338, 0.9995, 0.0531], ["Ga", 0.6675, 0.1675, 0.0537], ["Ga", 0.8337, 0.5009, 0.0531], ["Ga", 0.9999, 0.8344, 0.0536], ["Ga", 0.0002, 0.3329, 0.0525], ["N", 0.0, 0.5, 0.0665], ["N", 0.1667, 0.8333, 0.0665], ["N", 0.0, 0.0, 0.0665], ["N", 0.1667, 0.3333, 0.0665], ["N", 0.3333, 0.6667, 0.0665], ["N", 0.3333, 0.1667, 0.0665], ["N", 0.5, 0.5, 0.0665], ["N", 0.6667, 0.8333, 0.0665], ["N", 0.5, 0.0, 0.0665], ["N", 0.6667, 0.3333, 0.0665], ["N", 0.8333, 0.6667, 0.0665], ["N", 0.8333, 0.1667, 0.0665], ["Ga", 0.0, 0.5, 0.1067], ["Ga", 0.1667, 0.8333, 0.1067], ["Ga", 0.0, 0.0, 0.1067], ["Ga", 0.1667, 0.3333, 0.1067], ["Ga", 0.3333, 0.6667, 0.1067], ["Ga", 0.3333, 0.1667, 0.1067], ["Ga", 0.5, 0.5, 0.1067], ["Ga", 0.6667, 0.8333, 0.1067], ["Ga", 0.5, 0.0, 0.1067], ["Ga", 0.6667, 0.3333, 0.1067], ["Ga", 0.8333, 0.6667, 0.1067], ["Ga", 0.8333, 0.1667, 0.1067], ["N", 0.1667, 0.6667, 0.1198], ["N", 0.3333, 1.0, 0.1198], ["N", 0.1667, 0.1667, 0.1198], ["N", 0.3333, 0.5, 0.1198], ["N", 0.5, 0.8333, 0.1198], ["N", 0.5, 0.3333, 0.1198], ["N", 0.6667, 0.6667, 0.1198], ["N", 0.8333, 1.0, 0.1198], ["N", 0.6667, 0.1667, 0.1198], ["N", 0.8333, 0.5, 0.1198], ["N", 0.0, 0.8333, 0.1198], ["N", 1.0, 0.3333, 0.1198], ["Ga", 0.1667, 0.6667, 0.16], ["Ga", 0.3333, 1.0, 0.16], ["Ga", 0.1667, 0.1667, 0.16], ["Ga", 0.3333, 0.5, 0.16], ["Ga", 0.5, 0.8333, 0.16], ["Ga", 0.5, 0.3333, 0.16], ["Ga", 0.6667, 0.6667, 0.16], ["Ga", 0.8333, 1.0, 0.16], ["Ga", 0.6667, 0.1667, 0.16], ["Ga", 0.8333, 0.5, 0.16], ["Ga", 0.0, 0.8333, 0.16], ["Ga", 1.0, 0.3333, 0.16], ["N", 0.0, 0.5, 0.1732], ["N", 0.1667, 0.8333, 0.1732], ["N", 0.0, 0.0, 0.1732], ["N", 0.1667, 0.3333, 0.1732], ["N", 0.3333, 0.6667, 0.1732], ["N", 0.3333, 0.1667, 0.1732], ["N", 0.5, 0.5, 0.1732], ["N", 0.6667, 0.8333, 0.1732], ["N", 0.5, 0.0, 0.1732], ["N", 0.6667, 0.3333, 0.1732], ["N", 0.8333, 0.6667, 0.1732], ["N", 0.8333, 0.1667, 0.1732], ["Ga", 0.0, 0.5, 0.2134], ["Ga", 0.1667, 0.8333, 0.2134], ["Ga", 0.0, 0.0, 0.2134], ["Ga", 0.1667, 0.3333, 0.2134], ["Ga", 0.3333, 0.6667, 0.2134], ["Ga", 0.3333, 0.1667, 0.2134], ["Ga", 0.5, 0.5, 0.2134], ["Ga", 0.6667, 0.8333, 0.2134], ["Ga", 0.5, 0.0, 0.2134], ["Ga", 0.6667, 0.3333, 0.2134], ["Ga", 0.8333, 0.6667, 0.2134], ["Ga", 0.8333, 0.1667, 0.2134], ["N", 0.1667, 0.6667, 0.2265], ["N", 0.3333, 1.0, 0.2265], ["N", 0.1667, 0.1667, 0.2265], ["N", 0.3333, 0.5, 0.2265], ["N", 0.5, 0.8333, 0.2265], ["N", 0.5, 0.3333, 0.2265], ["N", 0.6667, 0.6667, 0.2265], ["N", 0.8333, 1.0, 0.2265], ["N", 0.6667, 0.1667, 0.2265], ["N", 0.8333, 0.5, 0.2265], ["N", 0.0, 0.8333, 0.2265], ["N", 1.0, 0.3333, 0.2265], ["H", 0.3333, 1.0, 0.2475], ["H", 0.1667, 0.1667, 0.2475], ["H", 0.3333, 0.5, 0.2475], ["H", 0.5, 0.8333, 0.2475], ["H", 0.6667, 0.6667, 0.2475], ["H", 0.6667, 0.1667, 0.2475], ["H", 0.8333, 0.5, 0.2475], ["H", 0.0, 0.8333, 0.2475], ["H", 1.0, 0.3333, 0.2475], ["Ge", 0.2402, 0.1652, 0.8419], ["Ge", 0.6554, 0.8435, 0.6439], ["O", 0.9178, 0.7058, 0.9639], ["O", 0.5246, 0.6872, 0.66], ["O", 0.1597, 0.728, 0.6612], ["Ge", 0.3315, 0.8489, 0.9476], ["Ge", 0.6234, 0.3777, 0.7681], ["B", 0.4493, 0.3519, 0.9526], ["O", 0.8575, 0.5963, 0.7026], ["B", 0.1155, 0.1652, 0.9508], ["B", 0.315, 0.9705, 0.8365], ["O", 0.0569, 0.0551, 0.8459], ["Ge", 0.7142, 0.1099, 0.7748], ["B", 0.7419, 0.5218, 0.6252], ["O", 0.5829, 0.0822, 0.6592], ["O", 0.0815, 0.6655, 0.7396], ["O", 0.7853, 0.0915, 0.9653], ["O", 0.4972, 0.0736, 0.6129], ["O", 0.7155, 0.5453, 0.6521], ["O", 0.8806, 0.5926, 0.8736], ["O", 0.3067, 0.0764, 0.8242], ["Ge", 0.145, 0.6115, 0.6346], ["Ge", 0.4547, 0.0095, 0.7355], ["Ge", 0.5276, 0.1786, 0.6774], ["B", 0.5631, 0.0398, 0.6325], ["O", 0.9825, 0.8483, 0.6543], ["O", 0.4626, 0.6426, 0.7637], ["O", 0.8241, 0.6441, 0.6117], ["B", 0.5821, 0.7568, 0.9394], ["O", 0.0432, 0.04, 0.9641], ["Ge", 0.7914, 0.9559, 0.7057], ["O", 0.5172, 0.3505, 0.7384], ["Ge", 0.3806, 0.8915, 0.8832], ["O", 0.4828, 0.8684, 0.731], ["O", 0.5384, 0.4695, 0.9663], ["O", 0.446, 0.2466, 0.6571], ["O", 0.1716, 0.8358, 0.9627], ["O", 0.8894, 0.4656, 0.8205], ["B", 0.1941, 0.327, 0.642], ["O", 0.3789, 0.2195, 0.9628], ["Ge", 0.9817, 0.1502, 0.8572], ["O", 0.3402, 0.3912, 0.7214], ["O", 0.3461, 0.7211, 0.8864], ["O", 0.828, 0.9131, 0.6319], ["O", 0.4627, 0.4625, 0.6116], ["B", 0.0819, 0.0228, 0.7128], ["B", 0.9443, 0.9047, 0.6328], ["O", 0.159, 0.2946, 0.9622], ["O", 0.7032, 0.9373, 0.6765], ["Ge", 0.5788, 0.812, 0.75], ["O", 0.3589, 0.9341, 0.9168], ["B", 0.8311, 0.4156, 0.951], ["O", 0.7951, 0.0973, 0.725], ["O", 0.7094, 0.8149, 0.7298], ["O", 0.2607, 0.2916, 0.8179], ["B", 0.2162, 0.273, 0.7241], ["O", 0.7055, 0.1549, 0.8102], ["O", 0.3082, 0.1758, 0.6156], ["Ge", 0.6546, 0.0372, 0.9419], ["O", 0.5912, 0.73, 0.6116], ["O", 0.3582, 0.8952, 0.8218], ["O", 0.9997, 0.2774, 0.8285], ["O", 0.9527, 0.3996, 0.718], ["O", 0.1343, 0.6583, 0.8503], ["Ge", 0.9933, 0.3197, 0.6327], ["O", 0.8036, 0.4726, 0.7565], ["O", 0.0129, 0.4922, 0.611], ["O", 0.0713, 0.233, 0.6542], ["O", 0.4236, 0.3788, 0.9253], ["B", 0.049, 0.7747, 0.7976], ["O", 0.3122, 0.4707, 0.9021], ["O", 0.4944, 0.9943, 0.9628], ["O", 0.4304, 0.0754, 0.7057], ["B", 0.4746, 0.4141, 0.7197], ["Ge", 0.7103, 0.1136, 0.8797], ["O", 0.9631, 0.4759, 0.9622], ["O", 0.8146, 0.0417, 0.8692], ["O", 0.1502, 0.7352, 0.7971], ["B", 0.2877, 0.7904, 0.8032], ["O", 0.5257, 0.6347, 0.9247], ["Ge", 0.1266, 0.8377, 0.7456], ["O", 0.1589, 0.7827, 0.6125], ["B", 0.3555, 0.6232, 0.7805], ["B", 0.3447, 0.1471, 0.6397], ["O", 0.9659, 0.7432, 0.8208], ["Ge", 0.194, 0.4028, 0.8184], ["Ge", 0.6994, 0.4905, 0.6852], ["O", 0.3119, 0.4235, 0.6537], ["O", 0.3092, 0.6359, 0.6182], ["Ge", 0.917, 0.5301, 0.7281], ["O", 0.6913, 0.39, 0.6153], ["O", 0.5876, 0.1356, 0.7578], ["O", 0.2825, 0.9452, 0.8639], ["O", 0.0658, 0.4998, 0.8968], ["O", 0.8132, 0.4447, 0.9241], ["O", 0.7898, 0.2737, 0.8623], ["O", 0.3276, 0.7027, 0.9609], ["Ge", 0.9646, 0.6154, 0.8419], ["O", 0.6261, 0.7654, 0.9653], ["O", 0.0712, 0.8972, 0.7186], ["Ge", 0.9493, 0.562, 0.9038], ["O", 0.3653, 0.7387, 0.7925], ["O", 0.2596, 0.5035, 0.8478], ["O", 0.0406, 0.9631, 0.6122], ["O", 0.302, 0.9423, 0.7555], ["O", 0.0638, 0.4598, 0.6568], ["O", 0.0493, 0.7197, 0.9227], ["Ge", 0.837, 0.2942, 0.8272], ["Ge", 0.1994, 0.5771, 0.8724], ["O", 0.2026, 0.1447, 0.7184], ["O", 0.1081, 0.2793, 0.7368], ["Ge", 0.9431, 0.2574, 0.7343], ["O", 0.5448, 0.9949, 0.8691], ["O", 0.6033, 0.9474, 0.6249], ["O", 0.1566, 0.3459, 0.6138], ["O", 0.5619, 0.5035, 0.7003], ["O", 0.6733, 0.3224, 0.6917], ["O", 0.0832, 0.2732, 0.8811], ["O", 0.7122, 0.325, 0.9648], ["O", 0.2772, 0.0184, 0.653], ["O", 0.0331, 0.8397, 0.7757], ["O", 0.8442, 0.2016, 0.616], ["O", 0.3143, 0.2334, 0.874], ["B", 0.4286, 0.5051, 0.9181], ["O", 0.5944, 0.8741, 0.9259], ["Ge", 0.2309, 0.284, 0.899], ["O", 0.9702, 0.0262, 0.7025], ["Ge", 0.4352, 0.5721, 0.6329], ["Ge", 0.1387, 0.8571, 0.6437], ["O", 0.6635, 0.9333, 0.7774], ["O", 0.2452, 0.4903, 0.7876], ["B", 0.0334, 0.7473, 0.9493], ["O", 0.888, 0.2422, 0.7697], ["O", 0.1432, 0.1553, 0.9234], ["O", 0.7064, 0.1529, 0.9143]]}, "structure_after_r2scan": {"lattice_angstrom": [[9.567, 5.524, 0.0], [-9.567, 5.524, 0.0], [0.0, 0.0, 48.685]], "sites_fractional": [["Ga", 0.0023, 0.5004, 0.5735], ["Ga", 0.1636, 0.8285, 0.5755], ["Ga", 0.9998, 0.9968, 0.5754], ["Ga", 0.1661, 0.3329, 0.5746], ["Ga", 0.3436, 0.6691, 0.5797], ["Ga", 0.3312, 0.1678, 0.5776], ["Ga", 0.5016, 0.5, 0.5756], ["Ga", 0.6604, 0.8255, 0.5778], ["Ga", 0.4982, 0.0078, 0.577], ["Ga", 0.6704, 0.3394, 0.5779], ["Ga", 0.8341, 0.6623, 0.5744], ["Ga", 0.8325, 0.1684, 0.5775], ["N", 0.1745, 0.6666, 0.5632], ["N", 0.3281, 0.0003, 0.5636], ["N", 0.165, 0.166, 0.5629], ["N", 0.3338, 0.5011, 0.5634], ["N", 0.4988, 0.8414, 0.5637], ["N", 0.4996, 0.3314, 0.5635], ["N", 0.6678, 0.6656, 0.5622], ["N", 0.8285, 0.9966, 0.565], ["N", 0.6677, 0.1711, 0.564], ["N", 0.8353, 0.4975, 0.5612], ["N", 0.9991, 0.8299, 0.562], ["N", 0.9989, 0.3299, 0.5622], ["Ga", 0.1688, 0.667, 0.5233], ["Ga", 0.3326, 0.0003, 0.5235], ["Ga", 0.167, 0.1666, 0.523], ["Ga", 0.3334, 0.501, 0.5233], ["Ga", 0.4993, 0.8339, 0.5236], ["Ga", 0.5002, 0.3328, 0.5235], ["Ga", 0.6669, 0.6668, 0.5228], ["Ga", 0.8321, 0.9995, 0.524], ["Ga", 0.6671, 0.1679, 0.5238], ["Ga", 0.8329, 0.4992, 0.5223], ["Ga", 0.9999, 0.8326, 0.5226], ["Ga", 0.9994, 0.3323, 0.5227], ["N", 0.0, 0.5, 0.5098], ["N", 0.1667, 0.8333, 0.5098], ["N", 0.0, 0.0, 0.5098], ["N", 0.1667, 0.3333, 0.5098], ["N", 0.3333, 0.6667, 0.5098], ["N", 0.3333, 0.1667, 0.5098], ["N", 0.5, 0.5, 0.5098], ["N", 0.6667, 0.8333, 0.5098], ["N", 0.5, 0.0, 0.5098], ["N", 0.6667, 0.3333, 0.5098], ["N", 0.8333, 0.6667, 0.5098], ["N", 0.8333, 0.1667, 0.5098], ["Ga", 0.0, 0.5, 0.4696], ["Ga", 0.1667, 0.8333, 0.4696], ["Ga", 0.0, 0.0, 0.4696], ["Ga", 0.1667, 0.3333, 0.4696], ["Ga", 0.3333, 0.6667, 0.4696], ["Ga", 0.3333, 0.1667, 0.4696], ["Ga", 0.5, 0.5, 0.4696], ["Ga", 0.6667, 0.8333, 0.4696], ["Ga", 0.5, 0.0, 0.4696], ["Ga", 0.6667, 0.3333, 0.4696], ["Ga", 0.8333, 0.6667, 0.4696], ["Ga", 0.8333, 0.1667, 0.4696], ["N", 0.1667, 0.6667, 0.4565], ["N", 0.3333, 1.0, 0.4565], ["N", 0.1667, 0.1667, 0.4565], ["N", 0.3333, 0.5, 0.4565], ["N", 0.5, 0.8333, 0.4565], ["N", 0.5, 0.3333, 0.4565], ["N", 0.6667, 0.6667, 0.4565], ["N", 0.8333, 1.0, 0.4565], ["N", 0.6667, 0.1667, 0.4565], ["N", 0.8333, 0.5, 0.4565], ["N", 0.0, 0.8333, 0.4565], ["N", 1.0, 0.3333, 0.4565], ["Ga", 0.1667, 0.6667, 0.4163], ["Ga", 0.3333, 1.0, 0.4163], ["Ga", 0.1667, 0.1667, 0.4163], ["Ga", 0.3333, 0.5, 0.4163], ["Ga", 0.5, 0.8333, 0.4163], ["Ga", 0.5, 0.3333, 0.4163], ["Ga", 0.6667, 0.6667, 0.4163], ["Ga", 0.8333, 1.0, 0.4163], ["Ga", 0.6667, 0.1667, 0.4163], ["Ga", 0.8333, 0.5, 0.4163], ["Ga", 0.0, 0.8333, 0.4163], ["Ga", 1.0, 0.3333, 0.4163], ["N", 0.0, 0.5, 0.4031], ["N", 0.1667, 0.8333, 0.4031], ["N", 0.0, 0.0, 0.4031], ["N", 0.1667, 0.3333, 0.4031], ["N", 0.3333, 0.6667, 0.4031], ["N", 0.3333, 0.1667, 0.4031], ["N", 0.5, 0.5, 0.4031], ["N", 0.6667, 0.8333, 0.4031], ["N", 0.5, 0.0, 0.4031], ["N", 0.6667, 0.3333, 0.4031], ["N", 0.8333, 0.6667, 0.4031], ["N", 0.8333, 0.1667, 0.4031], ["Ga", 0.0, 0.5, 0.3629], ["Ga", 0.1667, 0.8333, 0.3629], ["Ga", 0.0, 0.0, 0.3629], ["Ga", 0.1667, 0.3333, 0.3629], ["Ga", 0.3333, 0.6667, 0.3629], ["Ga", 0.3333, 0.1667, 0.3629], ["Ga", 0.5, 0.5, 0.3629], ["Ga", 0.6667, 0.8333, 0.3629], ["Ga", 0.5, 0.0, 0.3629], ["Ga", 0.6667, 0.3333, 0.3629], ["Ga", 0.8333, 0.6667, 0.3629], ["Ga", 0.8333, 0.1667, 0.3629], ["N", 0.1667, 0.6667, 0.3498], ["N", 0.3333, 1.0, 0.3498], ["N", 0.1667, 0.1667, 0.3498], ["N", 0.3333, 0.5, 0.3498], ["N", 0.5, 0.8333, 0.3498], ["N", 0.5, 0.3333, 0.3498], ["N", 0.6667, 0.6667, 0.3498], ["N", 0.8333, 1.0, 0.3498], ["N", 0.6667, 0.1667, 0.3498], ["N", 0.8333, 0.5, 0.3498], ["N", 0.0, 0.8333, 0.3498], ["N", 1.0, 0.3333, 0.3498], ["H", 0.3333, 1.0, 0.3288], ["H", 0.1667, 0.1667, 0.3288], ["H", 0.3333, 0.5, 0.3288], ["H", 0.5, 0.8333, 0.3288], ["H", 0.6667, 0.6667, 0.3288], ["H", 0.6667, 0.1667, 0.3288], ["H", 0.8333, 0.5, 0.3288], ["H", 0.0, 0.8333, 0.3288], ["H", 1.0, 0.3333, 0.3288], ["Ga", 0.9948, 0.4964, 0.999], ["Ga", 0.1647, 0.8357, 0.0036], ["Ga", 0.0059, 0.0075, 0.0004], ["Ga", 0.1648, 0.3294, 0.9986], ["Ga", 0.3332, 0.6705, 0.9987], ["Ga", 0.3399, 0.177, 0.9989], ["Ga", 0.5062, 0.5018, 0.0008], ["Ga", 0.667, 0.831, 0.9995], ["Ga", 0.5031, 0.0039, 0.0027], ["Ga", 0.6721, 0.338, 0.0004], ["Ga", 0.8433, 0.6739, 0.0], ["Ga", 0.8295, 0.1617, 0.9999], ["N", 0.1641, 0.665, 0.0127], ["N", 0.3351, 0.0049, 0.0126], ["N", 0.1739, 0.1715, 0.0141], ["N", 0.3334, 0.5027, 0.0112], ["N", 0.5007, 0.8343, 0.0131], ["N", 0.5059, 0.3346, 0.0143], ["N", 0.6732, 0.6684, 0.0131], ["N", 0.8333, 0.9971, 0.0132], ["N", 0.6681, 0.1684, 0.014], ["N", 0.8362, 0.5056, 0.0139], ["N", 0.0034, 0.8414, 0.0147], ["N", 0.9979, 0.3306, 0.0122], ["Ga", 0.1659, 0.6651, 0.0531], ["Ga", 0.3338, 0.0021, 0.0533], ["Ga", 0.168, 0.1675, 0.0533], ["Ga", 0.3327, 0.4999, 0.0522], ["Ga", 0.5002, 0.8328, 0.0532], ["Ga", 0.5008, 0.333, 0.0535], ["Ga", 0.6681, 0.6668, 0.053], ["Ga", 0.8332, 0.9993, 0.053], ["Ga", 0.6676, 0.1677, 0.0537], ["Ga", 0.8336, 0.5009, 0.0533], ["Ga", 0.9994, 0.8344, 0.054], ["Ga", 0.9998, 0.3328, 0.0526], ["N", 0.0, 0.5, 0.0665], ["N", 0.1667, 0.8333, 0.0665], ["N", 0.0, 0.0, 0.0665], ["N", 0.1667, 0.3333, 0.0665], ["N", 0.3333, 0.6667, 0.0665], ["N", 0.3333, 0.1667, 0.0665], ["N", 0.5, 0.5, 0.0665], ["N", 0.6667, 0.8333, 0.0665], ["N", 0.5, 0.0, 0.0665], ["N", 0.6667, 0.3333, 0.0665], ["N", 0.8333, 0.6667, 0.0665], ["N", 0.8333, 0.1667, 0.0665], ["Ga", 0.0, 0.5, 0.1067], ["Ga", 0.1667, 0.8333, 0.1067], ["Ga", 0.0, 0.0, 0.1067], ["Ga", 0.1667, 0.3333, 0.1067], ["Ga", 0.3333, 0.6667, 0.1067], ["Ga", 0.3333, 0.1667, 0.1067], ["Ga", 0.5, 0.5, 0.1067], ["Ga", 0.6667, 0.8333, 0.1067], ["Ga", 0.5, 0.0, 0.1067], ["Ga", 0.6667, 0.3333, 0.1067], ["Ga", 0.8333, 0.6667, 0.1067], ["Ga", 0.8333, 0.1667, 0.1067], ["N", 0.1667, 0.6667, 0.1198], ["N", 0.3333, 1.0, 0.1198], ["N", 0.1667, 0.1667, 0.1198], ["N", 0.3333, 0.5, 0.1198], ["N", 0.5, 0.8333, 0.1198], ["N", 0.5, 0.3333, 0.1198], ["N", 0.6667, 0.6667, 0.1198], ["N", 0.8333, 1.0, 0.1198], ["N", 0.6667, 0.1667, 0.1198], ["N", 0.8333, 0.5, 0.1198], ["N", 0.0, 0.8333, 0.1198], ["N", 1.0, 0.3333, 0.1198], ["Ga", 0.1667, 0.6667, 0.16], ["Ga", 0.3333, 1.0, 0.16], ["Ga", 0.1667, 0.1667, 0.16], ["Ga", 0.3333, 0.5, 0.16], ["Ga", 0.5, 0.8333, 0.16], ["Ga", 0.5, 0.3333, 0.16], ["Ga", 0.6667, 0.6667, 0.16], ["Ga", 0.8333, 1.0, 0.16], ["Ga", 0.6667, 0.1667, 0.16], ["Ga", 0.8333, 0.5, 0.16], ["Ga", 0.0, 0.8333, 0.16], ["Ga", 1.0, 0.3333, 0.16], ["N", 0.0, 0.5, 0.1732], ["N", 0.1667, 0.8333, 0.1732], ["N", 0.0, 0.0, 0.1732], ["N", 0.1667, 0.3333, 0.1732], ["N", 0.3333, 0.6667, 0.1732], ["N", 0.3333, 0.1667, 0.1732], ["N", 0.5, 0.5, 0.1732], ["N", 0.6667, 0.8333, 0.1732], ["N", 0.5, 0.0, 0.1732], ["N", 0.6667, 0.3333, 0.1732], ["N", 0.8333, 0.6667, 0.1732], ["N", 0.8333, 0.1667, 0.1732], ["Ga", 0.0, 0.5, 0.2134], ["Ga", 0.1667, 0.8333, 0.2134], ["Ga", 0.0, 0.0, 0.2134], ["Ga", 0.1667, 0.3333, 0.2134], ["Ga", 0.3333, 0.6667, 0.2134], ["Ga", 0.3333, 0.1667, 0.2134], ["Ga", 0.5, 0.5, 0.2134], ["Ga", 0.6667, 0.8333, 0.2134], ["Ga", 0.5, 0.0, 0.2134], ["Ga", 0.6667, 0.3333, 0.2134], ["Ga", 0.8333, 0.6667, 0.2134], ["Ga", 0.8333, 0.1667, 0.2134], ["N", 0.1667, 0.6667, 0.2265], ["N", 0.3333, 1.0, 0.2265], ["N", 0.1667, 0.1667, 0.2265], ["N", 0.3333, 0.5, 0.2265], ["N", 0.5, 0.8333, 0.2265], ["N", 0.5, 0.3333, 0.2265], ["N", 0.6667, 0.6667, 0.2265], ["N", 0.8333, 1.0, 0.2265], ["N", 0.6667, 0.1667, 0.2265], ["N", 0.8333, 0.5, 0.2265], ["N", 0.0, 0.8333, 0.2265], ["N", 1.0, 0.3333, 0.2265], ["H", 0.3333, 1.0, 0.2475], ["H", 0.1667, 0.1667, 0.2475], ["H", 0.3333, 0.5, 0.2475], ["H", 0.5, 0.8333, 0.2475], ["H", 0.6667, 0.6667, 0.2475], ["H", 0.6667, 0.1667, 0.2475], ["H", 0.8333, 0.5, 0.2475], ["H", 0.0, 0.8333, 0.2475], ["H", 1.0, 0.3333, 0.2475], ["Ge", 0.2059, 0.1571, 0.8424], ["Ge", 0.6565, 0.8431, 0.6465], ["O", 0.9098, 0.7088, 0.9641], ["O", 0.523, 0.6852, 0.6591], ["O", 0.1327, 0.72, 0.6616], ["Ge", 0.3231, 0.8485, 0.9488], ["Ge", 0.6139, 0.3762, 0.7696], ["B", 0.4244, 0.3507, 0.9519], ["O", 0.827, 0.5804, 0.7063], ["B", 0.0998, 0.1589, 0.9508], ["B", 0.2786, 0.9554, 0.8383], ["O", 0.0227, 0.0529, 0.8473], ["Ge", 0.7022, 0.1154, 0.7769], ["B", 0.7426, 0.5136, 0.6254], ["O", 0.5491, 0.041, 0.6604], ["O", 0.0681, 0.6621, 0.7391], ["O", 0.7851, 0.1021, 0.9641], ["O", 0.4836, 0.0502, 0.6131], ["O", 0.7291, 0.5399, 0.6526], ["O", 0.8978, 0.6104, 0.8748], ["O", 0.2686, 0.0606, 0.8262], ["Ge", 0.1226, 0.6018, 0.636], ["Ge", 0.4437, 0.0128, 0.7367], ["Ge", 0.5175, 0.161, 0.6773], ["B", 0.5437, 0.0132, 0.633], ["O", 0.9621, 0.8451, 0.6521], ["O", 0.4495, 0.6449, 0.764], ["O", 0.8247, 0.6336, 0.611], ["B", 0.5727, 0.7618, 0.9388], ["O", 0.0322, 0.0331, 0.9638], ["Ge", 0.7877, 0.9596, 0.7082], ["O", 0.5364, 0.3645, 0.7369], ["Ge", 0.3631, 0.8899, 0.883], ["O", 0.4757, 0.8754, 0.7304], ["O", 0.5102, 0.4708, 0.9646], ["O", 0.4485, 0.2353, 0.6551], ["O", 0.1665, 0.8395, 0.9638], ["O", 0.8621, 0.4726, 0.8207], ["B", 0.1846, 0.3162, 0.6404], ["O", 0.3623, 0.2181, 0.9614], ["Ge", 0.9553, 0.1538, 0.8594], ["O", 0.3388, 0.3887, 0.7244], ["O", 0.3594, 0.7332, 0.8792], ["O", 0.7858, 0.8553, 0.6238], ["O", 0.4928, 0.4906, 0.6135], ["B", 0.0763, 0.025, 0.7189], ["B", 0.9224, 0.8919, 0.6296], ["O", 0.144, 0.289, 0.9619], ["O", 0.7491, 0.9465, 0.674], ["Ge", 0.5633, 0.8148, 0.7512], ["O", 0.3416, 0.922, 0.917], ["B", 0.829, 0.4216, 0.9509], ["O", 0.7802, 0.1037, 0.7219], ["O", 0.6885, 0.8127, 0.7293], ["O", 0.2205, 0.271, 0.8158], ["B", 0.2106, 0.2756, 0.7283], ["O", 0.6944, 0.168, 0.8108], ["O", 0.3115, 0.1838, 0.6145], ["Ge", 0.6472, 0.0408, 0.9424], ["O", 0.5218, 0.7051, 0.6042], ["O", 0.333, 0.8905, 0.8232], ["O", 0.9822, 0.2862, 0.8299], ["O", 0.934, 0.3954, 0.7187], ["O", 0.1203, 0.6011, 0.8455], ["Ge", 0.9841, 0.3121, 0.6325], ["O", 0.7964, 0.4629, 0.7607], ["O", 0.001, 0.4844, 0.6109], ["O", 0.0625, 0.2222, 0.6525], ["O", 0.3936, 0.3792, 0.9242], ["B", 0.0475, 0.7743, 0.7988], ["O", 0.2911, 0.4766, 0.9011], ["O", 0.4872, 0.9961, 0.9628], ["O", 0.4178, 0.0766, 0.7065], ["B", 0.468, 0.4057, 0.719], ["Ge", 0.6845, 0.1247, 0.8804], ["O", 0.9607, 0.4806, 0.962], ["O", 0.7817, 0.0485, 0.8676], ["O", 0.1438, 0.7295, 0.7948], ["B", 0.2761, 0.7848, 0.8049], ["O", 0.5064, 0.6397, 0.9235], ["Ge", 0.1158, 0.8323, 0.7478], ["O", 0.1435, 0.7808, 0.6126], ["B", 0.3473, 0.6242, 0.7827], ["B", 0.3403, 0.1435, 0.6386], ["O", 0.984, 0.7546, 0.8238], ["Ge", 0.1799, 0.4026, 0.82], ["Ge", 0.6881, 0.4699, 0.6849], ["O", 0.3047, 0.4122, 0.6521], ["O", 0.2882, 0.6276, 0.6212], ["Ge", 0.901, 0.5235, 0.731], ["O", 0.6859, 0.3825, 0.6145], ["O", 0.579, 0.1421, 0.7581], ["O", 0.2398, 0.9162, 0.8651], ["O", 0.0871, 0.5318, 0.8998], ["O", 0.8163, 0.4498, 0.9234], ["O", 0.7718, 0.2869, 0.8635], ["O", 0.3229, 0.7026, 0.9607], ["Ge", 0.9699, 0.614, 0.8431], ["O", 0.6221, 0.7705, 0.9641], ["O", 0.0647, 0.8968, 0.7206], ["Ge", 0.958, 0.5763, 0.9057], ["O", 0.3626, 0.7403, 0.7953], ["O", 0.2676, 0.4868, 0.8496], ["O", 0.0241, 0.9729, 0.6115], ["O", 0.2918, 0.9426, 0.7564], ["O", 0.0477, 0.4481, 0.6573], ["O", 0.0449, 0.736, 0.9234], ["Ge", 0.8236, 0.3063, 0.8291], ["Ge", 0.2109, 0.5689, 0.8739], ["O", 0.1962, 0.1445, 0.7259], ["O", 0.1042, 0.2976, 0.7359], ["Ge", 0.9313, 0.2548, 0.7345], ["O", 0.5158, 0.0249, 0.8688], ["O", 0.6005, 0.9328, 0.625], ["O", 0.1494, 0.3419, 0.6128], ["O", 0.5335, 0.4667, 0.695], ["O", 0.6737, 0.3045, 0.688], ["O", 0.0593, 0.277, 0.8829], ["O", 0.7066, 0.3347, 0.9639], ["O", 0.261, 0.0149, 0.6513], ["O", 0.0206, 0.8339, 0.7771], ["O", 0.8378, 0.191, 0.6153], ["O", 0.2873, 0.2349, 0.8733], ["B", 0.4076, 0.511, 0.9177], ["O", 0.5885, 0.8805, 0.9251], ["Ge", 0.2103, 0.2842, 0.8999], ["O", 0.9672, 0.0361, 0.7097], ["Ge", 0.4149, 0.5689, 0.6336], ["Ge", 0.1205, 0.8527, 0.6437], ["O", 0.6525, 0.9389, 0.7775], ["O", 0.2376, 0.4919, 0.789], ["B", 0.0283, 0.7565, 0.9504], ["O", 0.8775, 0.2333, 0.7695], ["O", 0.1205, 0.1495, 0.9228], ["O", 0.687, 0.157, 0.9152]]}, "definitions": "The barrier for holes is the channel's valence edge less the insulator's, and that for electrons is the insulator's conduction edge less the channel's. By our own rule, the glass's valence edge passes over one filled level for every 20 anions, which in oxides usually puts it 0.2 to 0.7 eV under the highest, and with nitrogen can put it further. Its conduction edge passes over up to as many empty levels that are spread over fewer than ten atoms.", "run_times": ["r²SCAN and HSE06 on the channel's crystal (4 atoms): 11 s on 16 vCPUs (Intel Xeon).", "melt, quench and vibrations of the glass with PET-MAD, 6 runs (126 atoms): 2,141 to 2,274 s each on 4 vCPUs (AMD EPYC).", "r²SCAN relaxation of the glass in the DFT code, 6 runs (126 atoms): 242 to 1,157 s each on 16 vCPUs (AMD EPYC, Intel Xeon).", "levels of the glass in the DFT code, once with HSE06 and twice with dielectric-dependent PBE0, 6 runs (126 atoms): 483 to 1,275 s each on 16 vCPUs (AMD EPYC, Intel Xeon).", "melt and quench of the insulator on the channel with PET-MAD, 10 runs (303 atoms): 736 to 1,977 s each on 16 vCPUs (AMD EPYC, Intel Xeon).", "r²SCAN relaxation of the stack in the DFT code, 10 runs (393 atoms): 445 to 1,421 s each on 16 vCPUs (AMD EPYC, Intel Xeon)."]}